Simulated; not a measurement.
{"property": "core-level binding energies and their shifts (XPS)", "surface": "amorphous SiO₂ with 4.1 OH per nm²", "species": "C2H2 (acetylene), after a reaction on the surface. 1 of its C is bonded to 1 O of the surface; 1 of its C is bonded to 1 Si of the surface. It has gone into one of the slab's bonds. Within the slab 1 Si–O bond opened.", "structure_from": "r²SCAN+rVV10 in our DFT code relaxed it, after a search with a learned potential. That search was for the whole adsorbate and met this product on the way, so other products may lie lower, and the barrier to it wasn't calculated. In that functional it lies at -1.34 eV from the clean slab and the free adsorbate.", "series": ["Core levels of the products of the adsorption of the C2 hydrocarbons on amorphous SiO₂ with 4.1 OH per nm², changing the order of the C–C bond", "Core levels of the products of the adsorption of C2H2 on hydroxylated amorphous oxides, changing the oxide", "Core levels of the products of the adsorption of C2H2 on hydroxylated SiO₂, changing its form and face", "Core levels of the products of the adsorption of C2H2 on the metals, nitrides and oxides that meet in selective deposition, changing the surface"], "slab": "The slab was cut from a glass that the learned potential PET-MAD-S 1.6 quenched from the melt, and that r²SCAN+rVV10 relaxed to zero stress. Its lower part is held, and the cut bonds there are capped with H or OH. That potential chose which silanols to condense, and annealed the top, and r²SCAN+rVV10 then chose among several forms. Here its cell has 60 O, 29 Si, 14 H and 2 C in all, on 1.45 nm², which makes 0.69 of the added species per nm². This is one patch of 1.5 nm² of one glass, whose sites differ from each other and from other patches'. It has strained small rings, and hollows about 5 Å deep. The clean face is metastable, as a rearranged form of a slab of 101 atoms lies about 1.6 eV lower in r²SCAN+rVV10.", "definition": "A binding energy is the energy that takes one electron out of that atom's core shell, with the other electrons relaxed and the nuclei held, as in the main line of an X-ray photoelectron spectrum (XPS). It counts from the clean face's vacuum level, with the substrate's own lines held where they are on the clean face, as spectra are aligned in practice. A measured spectrum counts from the sample's Fermi level, and so lies several eV lower, so it's the distances between the lines here, the substrate's included, that compare with one. A shift is this line less the other, so that a positive one is a higher binding energy. Its initial-state part is the change in the depth of the shell's Kohn–Sham level without a hole, and its final-state part is the rest, which is negative where the hole is better screened. Satellites, multiplets and vibrations are left out.", "method": "Plane-wave PAW DFT in VASP 6.6.1, in r²SCAN, HSE06 and PBEsol, all on that one structure, with a cutoff of 450 eV, real-space projectors, Gaussian smearing of 0.05 eV, the Γ point, and the Coulomb kernel cut off across the vacuum. The PAW files are O, Si_GW, H and C. Each energy is the difference of two self-consistent total energies, with and without the hole (ΔSCF). The hole is spherical and has no spin, and the rest of the core is frozen. The runs have no spin. The electron leaves the slab. Our own classical correction turns the thin slab, with a hole in every cell, into a thick solid with one hole. It treats the hole as a charge in a layered dielectric (after Komsa and Pasquarello, Phys. Rev. Lett. 110, 095505, 2013), whose permittivity is the slab's own answer to a field in r²SCAN. With a hole the bands' fillings are held, with few or no empty bands, so VASP's warnings of too few bands and of their order are expected. The energy is minimised until a step gains under 3 meV, or for at most 16 steps (twice, if those still gain over 30), in PBEsol from the ground state's orbitals, and then in each other functional from the last one's. That aims at the state which grows out of the ground state, though where the hole pulls an empty level down, electrons can drift into it. Charges are Bader's, from critic2, and count the hole's own. They're only a rough guide to a shift, since a hole makes its atom's basin swell, and the border between two atoms of one element moves easily. So a species' gain of Bader electrons overstates what the hole draws from the slab, most of all where its atom is bonded to the surface. A bond here is a distance within about 0.4 Å of the sum of two covalent radii.", "scale": "The calculation gives only differences, so each functional is made to match one measured line of each element, which no shift depends on: C 1s at 290.84 eV in CH4 gas (as given by Wang and Chong, 2025); O 1s at 539.9 eV in H2O gas (as given by Ozaki et al., 2016); Si 2p3/2 at 107.1 eV in SiH4 gas (our estimate from the 107.3 eV that Ozaki et al., 2016 give for Si 2p, which we take for the doublet's centre).", "known_errors": "Our lab check was on OH, water and small molecules on oxides, half of them on TiO₂. r²SCAN missed 14 measured shifts between two lines of one element in one sample by 0.30 eV on average, or 11% of their mean size (HSE06 by 0.31 eV and PBEsol by 0.29 eV), and by 1.1 at most, and had the right sign in 14 of the 14 of 0.2 eV or more. It missed 4 distances between lines of unlike elements by 0.34 eV on average, or 0.16% (HSE06 by 0.26 eV and PBEsol by 0.53 eV), and by 0.5 at most. That met our own marks. It had no case like this one, with such a species on this sort of substrate, so these values' errors may be larger. On the molecules by which we chose the PAW files, r²SCAN's shifts differed on average from those of all-electron PySCF, whose whole core relaxes, by 0.05 eV for C (1%; 10 molecules; 0.03 eV in the final-state part alone), 0.03 eV for O (2%; 8 molecules; 0.05 eV in the final-state part alone) and 0.18 eV for Si (7%; 6 molecules; 0.11 eV in the final-state part alone). In tests on a few insulators and semiconductors, a line moved by 0.03 eV on average and 0.16 at most with the holes twice as far apart, at the same coverage (21 holes, in PBEsol); by 0.03 eV on average and 0.10 at most with a thicker slab (9 holes, in PBEsol); by 0.01 eV on average and 0.08 at most with a finer k-mesh (15 holes, in PBEsol); by 0.03 eV on average and 0.13 at most with a cutoff of 600 eV and exact projectors (9 holes, in r²SCAN). Between our thin slabs of one compound, the distance of the substrate's own lines from each other varies by up to about 0.4 eV (0.7 in SrTiO₃). No shift of a surface species from a free molecule was checked against measurements, and such a one also has the error of the face's vacuum level. The lines are for this coverage, and include the field of the species in the other cells. In three PBEsol tests outside metals, a quarter of the coverage moved a line by 0.14 to 0.37 eV, or 14 to 27% of the species' change to the vacuum level. A line also depends on its structure: bonds 0.02 Å shorter moved one molecule's Hf 4f by 0.22 eV.", "substrate": {"about": "Its own lines are of a hole on one atom near the clean slab's middle, which is only 5 Å under its outermost atoms, moved by their initial-state shifts to the mean of that element's atoms there.", "binding_energy_eV": {"Si 2p3/2": {"r²SCAN": 108.86, "HSE06": 108.91, "PBEsol": 108.59}, "O 1s": {"r²SCAN": 538.2, "HSE06": 538.17, "PBEsol": 538.16}}, "standard_deviation_of_those_atoms'_levels_in_r²SCAN_eV": {"Si": 0.18, "O": 0.16}, "electronic_permittivity_in_the_slab's_middle_in_r²SCAN": 2.3, "change_of_the_vacuum_level_from_the_clean_face's_in_r²SCAN_eV": -0.13}, "lines": [{"line": "C 1s", "atom": "C1", "which_is": "C in C2H2, bonded to H and C, and to O of the surface", "atoms_like_it_with_itself": 1, "bond_lengths_ang": {"H": [1.09], "C": [1.34], "surface O": [1.36]}, "height_over_the_clean_face's_outermost_heavy_atom_ang": -1.0, "binding_energy_eV": {"r²SCAN": 292.55, "HSE06": 292.65, "PBEsol": 292.47}, "shifts": [{"from": "free C2H2's C bonded to H and C", "eV": {"r²SCAN": 1.19, "HSE06": 1.25, "PBEsol": 1.0}, "initial-state_part_in_r²SCAN_eV": 2.78, "final-state_part_in_r²SCAN_eV": -1.59}], "in_r²SCAN": {"bader_charge_without_and_with_the_hole_e": [0.41, -0.57], "species'_gain_of_bader_electrons_with_the_hole": 0.72, "correction_for_the_hole's_images_already_included_eV": 2.24}}, {"line": "C 1s", "atom": "C2", "which_is": "C in C2H2, bonded to H and C, and to Si of the surface", "atoms_like_it_with_itself": 1, "bond_lengths_ang": {"H": [1.09], "C": [1.34], "surface Si": [1.84]}, "height_over_the_clean_face's_outermost_heavy_atom_ang": -0.4, "binding_energy_eV": {"r²SCAN": 289.92, "HSE06": 290.0, "PBEsol": 290.01}, "shifts": [{"from": "free C2H2's C bonded to H and C", "eV": {"r²SCAN": -1.44, "HSE06": -1.4, "PBEsol": -1.46}, "initial-state_part_in_r²SCAN_eV": 0.32, "final-state_part_in_r²SCAN_eV": -1.76}], "in_r²SCAN": {"bader_charge_without_and_with_the_hole_e": [-0.67, -1.51], "species'_gain_of_bader_electrons_with_the_hole": 0.35, "correction_for_the_hole's_images_already_included_eV": 2.25}}, {"line": "O 1s", "atom": "O3", "which_is": "surface O bonded to Si, and to C of the species", "atoms_like_it_with_itself": 1, "bond_lengths_ang": {"Si": [1.64], "species C": [1.36]}, "height_over_the_clean_face's_outermost_heavy_atom_ang": -2.3, "binding_energy_eV": {"r²SCAN": 538.69, "HSE06": 538.68, "PBEsol": 538.7}, "shifts": [{"from": "the substrate's own line", "eV": {"r²SCAN": 0.49, "HSE06": 0.51, "PBEsol": 0.54}, "initial-state_part_in_r²SCAN_eV": 0.67, "final-state_part_in_r²SCAN_eV": -0.18}], "in_r²SCAN": {"bader_charge_without_and_with_the_hole_e": [-1.42, -0.8], "correction_for_the_hole's_images_already_included_eV": 2.15}}, {"line": "Si 2p3/2", "atom": "Si4", "which_is": "surface Si bonded to 3 O, and to C of the species", "atoms_like_it_with_itself": 1, "bond_lengths_ang": {"O": [1.61, 1.61, 1.66], "species C": [1.84]}, "height_over_the_clean_face's_outermost_heavy_atom_ang": -1.2, "binding_energy_eV": {"r²SCAN": 108.31, "HSE06": 108.38, "PBEsol": 108.12}, "shifts": [{"from": "the substrate's own line", "eV": {"r²SCAN": -0.55, "HSE06": -0.53, "PBEsol": -0.47}, "initial-state_part_in_r²SCAN_eV": -0.54, "final-state_part_in_r²SCAN_eV": -0.01}], "in_r²SCAN": {"bader_charge_without_and_with_the_hole_e": [3.13, 3.08], "correction_for_the_hole's_images_already_included_eV": 2.2}}], "agreement_of_the_functionals": {"shifts_whose_sign_they_agree_on": 4, "shifts_whose_sign_they_disagree_on": 0, "their_mean_span": "0.11 eV, or 12% of the shifts' mean size"}, "clean_face's_top_atoms'_binding_energies_in_r²SCAN_eV": ["O bonded to H and Si, 0.0 Å deep: 537.80", "O bonded to H and Si, 0.4 Å deep: 538.92", "Si bonded to 4 O, 1.7 Å deep: 108.88", "O bonded to 2 Si, 2.8 Å deep: 538.15"], "structure": {"about": "In Å, with z along the outward normal. The atoms with lines are numbered, and the rest of the species and the slab's nearest atoms follow.", "cell_ang": [[12.048, 0.0, 0.0], [-0.184, 12.041, 0.0], [0.0, 0.0, 21.0]], "atoms": ["C1 0.00 0.00 0.00", "C2 -0.29 1.18 0.55", "O3 -0.14 -0.29 -1.32", "Si4 -0.72 2.79 -0.22", "H 0.31 -0.86 0.59", "H -0.21 1.19 1.63", "O -0.35 2.81 -1.79", "O -2.24 3.27 -0.03", "Si 0.95 -0.56 -2.52", "O 0.19 3.94 0.55", "H 1.03 3.64 0.89", "H -2.58 -0.38 -0.79", "O 1.53 -2.99 0.10", "O 0.10 -1.00 -3.81", "O 1.71 0.82 -2.80", "O 1.99 -1.73 -2.15", "O -2.37 -0.41 -3.15", "Si -0.49 3.44 -3.26", "Si -3.82 3.47 -0.37", "H 0.38 5.69 0.55", "Si -1.44 -1.40 -4.02", "O -0.93 -3.68 -0.48", "Si 2.71 -2.50 -0.90", "O -3.44 -0.48 -0.35", "Si 0.57 -4.24 -0.36"]}, "run_times": ["the ground state of a slab in VASP, in PBEsol and then r²SCAN and then HSE06, with its answer to a field (105 atoms): 570 s on 16 vCPUs (Intel Xeon).", "a core hole of a slab in VASP, in PBEsol and then r²SCAN and then HSE06, 4 runs (105 atoms): 363 to 754 s each on 16 vCPUs (AMD EPYC, Intel Xeon)."]}